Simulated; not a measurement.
{"formula": "Hf5Sn2C3", "space_group": "R-3m", "property": "plasma frequency and Fermi velocity", "method": {"name": "r²SCAN", "program": "The DFT code and BoltzTraP2 26.3.1", "known_error": "In our tests on 28 metals, its plasma frequencies missed the measured ones by 13% in the median and were mostly too high, most of all in the magnets Fe and FeSn, at 1.7 and 2.6 times the measured."}, "notes": ["BoltzTraP2 interpolated the bands from 391 irreducible k-points. The sums over the Fermi surface are at 300 K, without spin–orbit coupling. The plasma frequency is Drude's, unscreened. All electrons are taken to have one mean free path λ, which isn't calculated. Correlations that make electrons heavier are left out."], "structure": {"cell": {"a": 3.33, "c": 51.088}, "sites": [["Hf", "3a", 0, 0, 0], ["Hf", "6c", 0, 0, 0.1905], ["Hf", "6c", 0, 0, 0.2839], ["Sn", "6c", 0, 0, 0.0961], ["C", "3b", 0, 0, 0.5], ["C", "6c", 0, 0, 0.3602]], "relaxed_in": "r²SCAN", "starting_structure": "a calculated one, made by putting other elements into a structure from the Materials Project or the Crystallography Open Database and relaxing it with the learned potential PET-OMat"}, "values": {"plasma_frequency_eV": 4.75, "rms_fermi_velocity_1e5_m_per_s": 7.59, "resistivity_times_mean_free_path_1e-16_ohm_m2": 17.2, "lowest_plasma_frequency_eV": 3.04, "highest_plasma_frequency_eV": 5.4, "resistivity_times_mean_free_path_along_best_axis_1e-16_ohm_m2": 13.6, "resistivity_times_mean_free_path_along_worst_axis_1e-16_ohm_m2": 35.8}, "ground_state": {"method": "r²SCAN", "program": "dft", "energy_above_hull_meV_per_atom": 0, "magnetic_order": "none"}, "notes_on_the_results": {"notes": ["The plasma frequency is 5.40 eV in the ab plane and 3.04 along c, with a root mean square of 4.75. On their own k-mesh, these sums have 0.25 states per eV and atom at the Fermi level.", "The resistivity times λ is 13.6 × 10⁻¹⁶ Ω m² in the ab plane and 35.8 along c, with a harmonic mean of 17.2."]}, "run_times": {"this_property": ["r²SCAN single point with band energies (10 atoms, 361 k-points, bands at 52 k-points): 24 s on 4 vCPUs (AMD EPYC).", "r²SCAN single point with band energies, 4 runs (10 atoms, 361 k-points): from 10 s (bands at 132 k-points) to 20 s (bands at 320 k-points) on 16 vCPUs (AMD EPYC), summing to 68 s.", "BoltzTraP2, band interpolation and Boltzmann transport, 3 runs (10 atoms, 7 bands): from 9 s (52 irreducible k-points) to 9 s (391 irreducible k-points) on 4 vCPUs (Intel Xeon), summing to 27 s.", "Together these used 22 vCPU-minutes."]}}